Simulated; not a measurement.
{"formula": "Rb3CaCe3Se8", "space_group": "R-3m", "property": "electric field gradients and quadrupole couplings", "method": {"name": "r²SCAN+rVV10", "program": "dft", "known_error": "In our tests on 74 crystals, none a known magnet or with a U, 83 quadrupole couplings lay typically 10% from the measured ones, but small ones can be far off, and in four salts with nearly degenerate d orbitals Fe's Mössbauer splittings were mostly 1.6 to 3 times too large."}, "notes": ["The gradients are for atoms at rest. Vzz is the tensor's principal value of largest size. A coupling is the size of eQVzz/h, for the isotope's tabulated quadrupole moment Q (Stone, IAEA, INDC(NDS)-0833, 2021). A site's number counts its element's sites in the structure's order.", "Spin–orbit coupling is left out, which can move the gradients at and beside Ce. In our tests it moved some heavy elements' by next to nothing, and Bi's in Bi₂Se₃ by over half.", "The gradients are those of the magnetic state, whose order, uneven filling of the orbitals or slight distortion can give a site a gradient or an asymmetry that the structure's symmetry forbids. Where it makes a site's atoms differ, the largest is given. An NQR line leaves out the hyperfine field of that order, which would split it.", "The remaining notes are on the crystal's structure and ground state.", "r²SCAN leaves the 4f electron of trivalent Ce at the Fermi level, which can make an insulator a metal. A partly filled 4f shell has several states in r²SCAN, and a calculation can end in one that is up to 0.1 eV per atom above the lowest.", "r²SCAN+rVV10 can give a metal moments that are too large, or that the real one lacks, and can choose the wrong order."], "caution": "Some of these results are doubtful; see the notes after them.", "values": {"sites": {"Rb": {"Vzz_1e21_V_per_m2": -4.19, "asymmetry": 0.7, "Vzz_axis": "along c", "isotope": "87Rb", "quadrupole_coupling_size_MHz": 13.5, "highest_NQR_line_MHz": 7.3}, "Ca": {"Vzz_1e21_V_per_m2": 0.9, "asymmetry": 0.0, "isotope": "43Ca", "quadrupole_coupling_size_MHz": 0.887, "highest_NQR_line_MHz": 0.19}, "Ce": {"Vzz_1e21_V_per_m2": null}, "Se1": {"Vzz_1e21_V_per_m2": 0.19, "asymmetry": 0.0}, "Se2": {"Vzz_1e21_V_per_m2": -2.17, "asymmetry": 0.6}}}, "structure": {"cell": {"a": 8.531, "c": 23.749}, "sites": [["Rb", "9d", 0.5, 0, 0.5], ["Ca", "3a", 0, 0, 0], ["Ce", "9e", 0.5, 0, 0], ["Se", "6c", 0, 0, 0.2665], ["Se", "18h", 0.1617, 0.8383, 0.6016]], "relaxed_in": "r²SCAN+rVV10", "starting_structure": "a calculated one from the Alexandria database"}, "ground_state": {"method": "r²SCAN+rVV10", "program": "dft", "energy_above_hull_meV_per_atom": 55, "magnetic_order": "ferromagnetic", "kind_of_order_is_decided_in_this_method": false}, "notes_on_the_results": {"notes": ["In 10²¹ V/m², Vzz comes out as +7.12 (asymmetry 0.11) at Ce. That isn't given as a value, since the f shell may be partly filled, and this calculation can't be relied on for which of its orbitals are filled.", "At Ca, Se1 and Se2, a coarser mesh of k-points may change the gradient by up to a quarter, or by 0.04 × 10²¹ V/m² where it is small.", "The remaining notes are on the crystal's structure and ground state.", "The magnetic order is undecided, since the lowest states are too close to rank with confidence.", "The ground state's Fermi level lies less than 0.1 eV above a gap of about 0.7 eV, with 1 electron between them for every 15 atoms, and less than 0.1 eV below a gap of about 0.4 eV, with 2 holes between them for every 15 atoms."]}, "run_times": {"this_property": ["r²SCAN+rVV10 single point with electric field gradients, 2 runs (15 atoms, spin-polarised): 7.9 min (6×6×6 k-mesh) and 9.4 min (432 k-points) on 16 vCPUs (Intel Xeon)."]}}